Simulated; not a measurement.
{"formula": "CdIn2SiAs4", "space_group": "I-42m", "property": "spin–orbit splittings at the band edges", "method": {"name": "r²SCAN with spin–orbit coupling", "program": "dft", "known_error": "In our tests on 11 semiconductors with no atom heavier than tellurium, r²SCAN's split-off energies were typically 5% under the measured ones (in Carrier and Wei, arXiv:cond-mat/0403409), while its gaps are usually too narrow, and its spin splittings have had only one test against measurement (Sakano et al., arXiv:1205.3005)."}, "notes": ["The bands, and so the gap, were made self-consistent with spin–orbit coupling, with no atom moved."], "caution": "The crystal's structure or ground state is in some doubt; see the notes after the results.", "values": {"r²SCAN_gap_without_the_coupling_eV": 0.68, "r²SCAN_gap_with_the_coupling_eV": 0.6, "valence_top_at": "Γ", "conduction_bottom_at": "Γ", "valence_split_off_energy_eV": 0.31, "valence_spin_splitting_meV": 2, "valence_spin_splitting_coefficient_α_eV_Å": 0.21, "conduction_spin_splitting_meV": 0, "conduction_spin_splitting_coefficient_α_eV_Å": "under 0.05"}, "structure": {"cell": {"a": 5.989, "c": 11.532}, "sites": [["Cd", "2a", 0, 0, 0], ["In", "4d", 0, 0.5, 0.25], ["Si", "2b", 0, 0, 0.5], ["As", "8i", 0.2292, 0.2292, 0.3838]], "relaxed_in": "r²SCAN+rVV10", "starting_structure": "a calculated one from the Alexandria database"}, "ground_state": {"method": "r²SCAN+rVV10", "program": "dft", "energy_above_hull_meV_per_atom": 4, "magnetic_order": "none"}, "notes_on_the_results": {"notes": ["Without the coupling, the valence edge at Γ has three levels within 79 meV. With it, the second pair of levels there lies 53 meV lower than the first, and the third 346 meV lower. That fits one threefold level which the crystal field has split, with a split-off energy of 313 meV, though the levels' orbitals weren't examined.", "Without the coupling, the conduction edge isn't a threefold level that lies clear of the other bands, so it gets no split-off energy.", "Spins at the valence edge: the band's two branches lie 2.3 meV apart. The edge lies 0.005 Å⁻¹ from Γ, where time reversal makes them meet, and under 1 meV higher than the band there. Near Γ they part by 2αk, with a linear coefficient α of 0.21 eV Å across [0 0 1] and next to nothing along it. The spins turn the opposite way to k as k goes round the point, in Dresselhaus's pattern. Their component along any one axis makes up at most 50% of their squared length, with each direction of k weighted by its splitting squared.", "Spins at the conduction edge: the band's two branches lie within 1 meV of each other. Near Γ they have no splitting that is linear in k, or one with a coefficient under 0.05 eV Å.", "The remaining notes are on the crystal's structure and ground state.", "At its size, the gap in r²SCAN+rVV10 is typically 20 to 40% too narrow, by our tests, and can be under half the real one."]}, "run_times": {"this_property": ["r²SCAN single point, 2 runs (8 atoms): 4 s (75 k-points) and 7 s (200 k-points) on 4 vCPUs (AMD EPYC).", "r²SCAN single point with band energies, 2 runs (8 atoms, 147 k-points): 6 s (bands at 3 k-points) and 34 s (bands at 70 k-points) on 4 vCPUs (AMD EPYC).", "r²SCAN+SOC single point with band energies (8 atoms, 75 k-points, with a search for the band edges): 72 s on 16 vCPUs (AMD EPYC).", "Together these used 23 vCPU-minutes."]}}